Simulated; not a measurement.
{"subject": "A step of wet etching: the Si–N bond of Si(NH₂)₃–NHBH₂, attacked in water by OH⁻, with 3 further water molecules", "context": "The cluster is a free molecule that stands for one site of SiBN, with no lattice to hold it. The etchant is met in TMAH, KOH and ammonia baths. Clusters and etchants are crossed systematically, so this needn't be a workable etch, and one step's rate isn't a film's etch rate.", "cluster_smiles": "B[NH:2][Si:1](N)(N)N", "etchant_smiles": "[OH-:3]", "numbered_atoms": "1 is the centre, 2 leaves it, and 3 or an atom like it attacks. Protons on N, O, S and halogens are free to move, so the names are of the starting forms.", "total_charge": -1, "method": {"search": "A learned potential (OrbMol-v2), with a correction for the solvent that we fitted to DFT, searched at random for the complexes, intermediates and saddles, with protons passing directly or by way of the other molecules. It kept only paths on which the named etchant breaks the named bond, though a water may bind the centre too, and which leave the cluster's other bonds whole. So an attack by another of the molecules, on another bond or on a capping group may be faster. Most of that search ran on a quicker network that we taught to copy the potential, which then refined the lowest. All structures are closed shells, so no path by way of radicals, or of the solid's own electrons and holes, was searched.", "structures_and_vibrations": "B3LYP-D4 in PySCF, in a C-PCM continuum of water with SMD's radii (but at least 2 Å for metals), then converged the lowest candidates, followed each saddle downhill to both its ends by relaxations in short steps, and gave the vibrations, by differences of its forces. Its basis is def2-SVP on H to F, and def2-TZVP on heavier atoms without the main groups' f functions, with diffuse functions on N, chalcogens and halogens. Every structure, vibration and energy here is from DFT or beyond. ", "energies": "Final energies are single points by PySCF, in the def2-TZVPD basis with density fitting, in SMD's continuum of water at 25 °C, with SMD18's radii for Br and I and at least 2 Å for each metal. Elements past Kr have def2's scalar-relativistic core potentials, and there is no other relativity, no spin–orbit coupling and no counterpoise correction. The second continuum is C-PCM, with 1.2 times the van der Waals radii (1.32 Å for H, and at least 2.4 Å for metals) and no surface tensions. The values in a vacuum are on the same structures. There most ions with two or more negative charges don't bind their last electrons, which only the basis holds in. CCSD(T) is a composite estimate of its basis limit in a vacuum, with ωB97M-V's solvation energy added: Hartree–Fock in quadruple zeta, MP2's correlation extrapolated from triple and quadruple zeta (both by PySCF), and Psi4's DLPNO-CCSD(T) less its local MP2 in triple zeta, with its normal cut-offs, but for a tight one on pairs and looser ones on triples. The bases are jun-cc-pV(n+d)Z for H, B to F and Al to Cl, cc-pwCVnZ for the d block, and aug-cc-pwCVnZ less its highest diffuse shell for the heavier p block, with core potentials from Cu on. The d block's outer cores and the heavier p block's d shells are correlated, and other cores are frozen. On 14 small reactions of ours, the local approximation was 0.014 eV (0.6% of their mean size) from canonical CCSD(T) on average, and at most 0.04 eV (3%), and bound every complex a little too weakly.", "charges_and_bond_orders": "Charges, Wiberg's bond orders (both in intrinsic atomic orbitals) and frontier levels are ωB97M-V's in SMD. Atoms are numbered by their lines in that point's own structure, and angles are in degrees.", "free_energies": "A free energy adds to each method's energy the zero-point and thermal terms of a rigid rotor and harmonic oscillator, with Grimme's free-rotor entropy for soft modes, at 1 mol/L. Each state is the lowest arrangement that was found for it, with no symmetry number or entropy of conformers, so values are for one bond. Changes of conformer and of hydrogen bonds, the moves of protons away from an intermediate's centre or within the reactants' and products' complexes, and a metal's uptake of water are all taken to be fast.", "barriers_and_rates": "The barrier is the largest rise in free energy along the path, from the separate reactants, their complex, or any intermediate that is reached before that rise's top. B3LYP-D4, with estimated thermal terms, judges which minima off the path are so reached. But where such a minimum seemed deep enough to raise the barrier, and its way in lay within about 30 kJ/mol of that top, ωB97M-V at 25 °C settles it for all methods. Every method's barrier is along the path that is lowest by ωB97M-V, which needn't be its own lowest. Rates are Eyring's, with no tunnelling or recrossing. The continuum is that of pure water at 25 °C at every temperature, which is a rough stand-in for a hot or concentrated bath, and its own entropy is counted in the energy. Bringing molecules together costs a gas's entropy here, so a barrier from the separate reactants probably grows too fast with temperature, by roughly 15 kJ/mol in 100 K, and these rates give no reliable activation energy."}, "known_errors": "These calculations missed their check against measurements, in every method. On 31 measured rates of molecules in water, ωB97M-V's barriers are 13 kJ/mol (17%) off on average, which is over a hundredfold in rate. It orders 49 of 53 clearly different pairs of molecules' rates rightly, but its differences are about as far off as the measured ones are large. Against 19 etch rates of Si, Ge and their compounds, each taken as one site's barrier, it's 27 kJ/mol (30%) off, and orders only 16 of 21 clear pairs rightly, so it doesn't predict selectivities. Its 22 activation energies are 30 kJ/mol (51%) too low on average. No molecule tested an oxidation, fluoride's attack on Si, or any bond of Si or Ge but Si–O, and nothing tested HfO₂, ZrO₂, a low-k film or any III–V compound but AlN. For Si–N bonds, ωB97M-V's barriers are 38 kJ/mol (40%) too low on average against six etch rates of silicon nitride, and they wrongly make it faster than silica in dilute HF. Water's own path also runs in such a bath, so a barrier above water's doesn't mean that this etchant slows the step. In our own tests, three new searches in place of the one, with an earlier and less thorough way of following them up, moved 102 barriers by 4 kJ/mol (6%) on average, 13 of them by over 10, and by at most 26. Converging and vibrating the structures again in a triple-zeta basis on every atom moved 21 smaller cases' barriers by 1.2 kJ/mol (1.4%) on average, and by at most 4. The forces leave out the grid's response. Adding it, on a finer grid, moved 34 structures' free energies by 0.3 kJ/mol on average (0.4% of a typical barrier), and by at most 3.", "separate_reactants": {"about": "The zero of every level is the cluster alone at 1 mol/L, and the etchant together with its waters at 1 mol/L, each in the continuum.", "cluster": {"centre": "Si3", "centre's_charge": 1.75, "centre's_neighbours": [{"atoms": "Si3–N2", "group": "NH(B), which leaves", "length_ang": 1.76, "bond_order": 0.67, "charge": -0.95, "hydrogen_bonds_accepted": 0}, {"atoms": "Si3–N4", "group": "NH₂", "length_ang": 1.72, "bond_order": 0.81, "charge": -1.06, "hydrogen_bonds_accepted": 0, "angle_from_the_leaving_atom": 102}, {"atoms": "Si3–N5", "group": "NH₂", "length_ang": 1.714, "bond_order": 0.81, "charge": -1.05, "hydrogen_bonds_accepted": 0, "angle_from_the_leaving_atom": 105}, {"atoms": "Si3–N6", "group": "NH₂", "length_ang": 1.712, "bond_order": 0.83, "charge": -1.05, "hydrogen_bonds_accepted": 0, "angle_from_the_leaving_atom": 119}], "highest_filled_eV": -9.312, "lowest_empty_eV": 0.822}, "etchant_with_its_waters": {"molecules": "OH⁻ + 3 H₂O", "highest_filled_eV": -9.85}}, "mechanism": "associative: the centre takes a new group, and the bond breaks afterwards", "lowest_path_found": [{"point": "the reactants' complex", "molecules": "BSiH₉N₄ + OH⁻ + 3 H₂O", "free_energy_at_25_C_kJ_per_mol": {"ωB97M-V": 29.0, "PBE0-D3(BJ)": 25.6, "r²SCAN-D4": 23.3, "LC-ωPBE-D3(BJ)": 32.0, "CCSD(T)": 31.6, "ωB97M-V in C-PCM": 34.6}, "energy_without_thermal_terms_by_ωB97M-V_kJ_per_mol": -38.1, "centre": "Si3", "centre's_charge": 1.76, "centre's_neighbours": [{"atoms": "Si3–N2", "group": "NH(B), which leaves", "length_ang": 1.746, "bond_order": 0.69, "charge": -0.96, "hydrogen_bonds_accepted": 0}, {"atoms": "Si3–N4", "group": "NH₂", "length_ang": 1.733, "bond_order": 0.77, "charge": -1.02, "hydrogen_bonds_accepted": 1, "angle_from_the_leaving_atom": 103}, {"atoms": "Si3–N5", "group": "NH₂", "length_ang": 1.71, "bond_order": 0.84, "charge": -1.04, "hydrogen_bonds_accepted": 0, "angle_from_the_leaving_atom": 106}, {"atoms": "Si3–N6", "group": "NH₂", "length_ang": 1.724, "bond_order": 0.79, "charge": -1.03, "hydrogen_bonds_accepted": 1, "angle_from_the_leaving_atom": 116}]}, {"point": "saddle 1", "what": "Between the two ends of its descents, Si3–O9 forms and H23 moves from O9 to O10.", "unstable_mode_per_cm": "155i", "that_mode_mostly_changes": ["Si3–O9", "O10–H23"], "free_energy_at_25_C_kJ_per_mol": {"ωB97M-V": 68.2, "PBE0-D3(BJ)": 67.2, "r²SCAN-D4": 60.8, "LC-ωPBE-D3(BJ)": 74.0, "CCSD(T)": 72.0, "ωB97M-V in C-PCM": 73.1}, "energy_without_thermal_terms_by_ωB97M-V_kJ_per_mol": -7.9, "centre": "Si3", "centre's_charge": 1.71, "centre's_neighbours": [{"atoms": "Si3–N2", "group": "NH(B), which leaves", "length_ang": 1.806, "bond_order": 0.62, "charge": -0.92, "hydrogen_bonds_accepted": 0}, {"atoms": "Si3–N4", "group": "NH₂", "length_ang": 1.732, "bond_order": 0.8, "charge": -1.04, "hydrogen_bonds_accepted": 0, "angle_from_the_leaving_atom": 99}, {"atoms": "Si3–N5", "group": "NH₂", "length_ang": 1.748, "bond_order": 0.75, "charge": -0.99, "hydrogen_bonds_accepted": 1, "angle_from_the_leaving_atom": 98}, {"atoms": "Si3–N6", "group": "NH₂", "length_ang": 1.751, "bond_order": 0.75, "charge": -1.01, "hydrogen_bonds_accepted": 1, "angle_from_the_leaving_atom": 98}, {"atoms": "Si3–O9", "group": "OH₂", "length_ang": 2.28, "bond_order": 0.22, "charge": -0.8, "hydrogen_bonds_accepted": 0, "angle_from_the_leaving_atom": 178}], "other_changing_bonds": [{"atoms": "O9–H23", "length_ang": 1.088, "bond_order": 0.57}, {"atoms": "O10–H23", "length_ang": 1.395, "bond_order": 0.3}]}, {"point": "intermediate 1", "what": "an adduct", "molecules": "BSiH₁₀N₄O⁻ + 3 H₂O", "free_energy_at_25_C_kJ_per_mol": {"ωB97M-V": 30.3, "PBE0-D3(BJ)": 30.1, "r²SCAN-D4": 24.5, "LC-ωPBE-D3(BJ)": 36.8, "CCSD(T)": 27.5, "ωB97M-V in C-PCM": 29.6}, "energy_without_thermal_terms_by_ωB97M-V_kJ_per_mol": -53.0, "centre": "Si3", "centre's_charge": 1.7, "centre's_neighbours": [{"atoms": "Si3–N2", "group": "NH(B), which leaves", "length_ang": 1.898, "bond_order": 0.52, "charge": -0.9, "hydrogen_bonds_accepted": 0}, {"atoms": "Si3–N4", "group": "NH₂", "length_ang": 1.739, "bond_order": 0.79, "charge": -1.04, "hydrogen_bonds_accepted": 0, "angle_from_the_leaving_atom": 93}, {"atoms": "Si3–N5", "group": "NH₂", "length_ang": 1.782, "bond_order": 0.69, "charge": -0.99, "hydrogen_bonds_accepted": 1, "angle_from_the_leaving_atom": 90}, {"atoms": "Si3–N6", "group": "NH₂", "length_ang": 1.794, "bond_order": 0.68, "charge": -0.99, "hydrogen_bonds_accepted": 1, "angle_from_the_leaving_atom": 89}, {"atoms": "Si3–O9", "group": "OH", "length_ang": 1.828, "bond_order": 0.5, "charge": -0.92, "hydrogen_bonds_accepted": 1, "angle_from_the_leaving_atom": 175}]}, {"point": "saddle 2", "what": "Between the two ends of its descents, Si3–N2 breaks and H20 moves from O7 to N2.", "unstable_mode_per_cm": "161i", "that_mode_mostly_changes": ["N2–Si3"], "free_energy_at_25_C_kJ_per_mol": {"ωB97M-V": 66.0, "PBE0-D3(BJ)": 68.3, "r²SCAN-D4": 62.4, "LC-ωPBE-D3(BJ)": 78.2, "CCSD(T)": 68.7, "ωB97M-V in C-PCM": 68.6}, "energy_without_thermal_terms_by_ωB97M-V_kJ_per_mol": -11.5, "centre": "Si3", "centre's_charge": 1.75, "centre's_neighbours": [{"atoms": "Si3–N2", "group": "NH(B), which leaves", "length_ang": 2.584, "bond_order": 0.18, "charge": -0.94, "hydrogen_bonds_accepted": 1}, {"atoms": "Si3–N4", "group": "NH₂", "length_ang": 1.75, "bond_order": 0.72, "charge": -0.99, "hydrogen_bonds_accepted": 1, "angle_from_the_leaving_atom": 80}, {"atoms": "Si3–N5", "group": "NH₂", "length_ang": 1.768, "bond_order": 0.71, "charge": -1.01, "hydrogen_bonds_accepted": 1, "angle_from_the_leaving_atom": 179}, {"atoms": "Si3–N6", "group": "NH₂", "length_ang": 1.72, "bond_order": 0.81, "charge": -1.05, "hydrogen_bonds_accepted": 0, "angle_from_the_leaving_atom": 81}, {"atoms": "Si3–O7", "group": "OH", "length_ang": 1.676, "bond_order": 0.71, "charge": -0.93, "hydrogen_bonds_accepted": 0, "angle_from_the_leaving_atom": 77}]}, {"point": "the products' complex", "molecules": "SiH₆N₃O⁻ + BH₄N + 3 H₂O", "free_energy_at_25_C_kJ_per_mol": {"ωB97M-V": -37.0, "PBE0-D3(BJ)": -37.0, "r²SCAN-D4": -43.3, "LC-ωPBE-D3(BJ)": -32.0, "CCSD(T)": -37.9, "ωB97M-V in C-PCM": -38.0}, "energy_without_thermal_terms_by_ωB97M-V_kJ_per_mol": -100.2, "centre": "Si3", "centre's_charge": 1.75, "centre's_neighbours": [{"atoms": "Si3–N2", "group": "NH₂(B), which leaves", "length_ang": 3.831, "bond_order": 0, "charge": -0.78, "hydrogen_bonds_accepted": 0}, {"atoms": "Si3–N4", "group": "NH₂", "length_ang": 1.735, "bond_order": 0.77, "charge": -1.06, "hydrogen_bonds_accepted": 0}, {"atoms": "Si3–N5", "group": "NH₂", "length_ang": 1.759, "bond_order": 0.7, "charge": -1.02, "hydrogen_bonds_accepted": 1}, {"atoms": "Si3–N6", "group": "NH₂", "length_ang": 1.731, "bond_order": 0.78, "charge": -1.06, "hydrogen_bonds_accepted": 0}, {"atoms": "Si3–O7", "group": "O", "length_ang": 1.606, "bond_order": 0.9, "charge": -1.05, "hydrogen_bonds_accepted": 3}], "imaginary_modes_counted_as_real_per_cm": ["11i"]}], "barrier": {"at_25_C_kJ_per_mol": {"ωB97M-V": 68.2, "PBE0-D3(BJ)": 68.3, "r²SCAN-D4": 63.2, "LC-ωPBE-D3(BJ)": 78.2, "CCSD(T)": 72.0, "ωB97M-V in C-PCM": 73.1}, "range_over_the_methods_kJ_per_mol": 15.0, "that_range_as_percent_of_ωB97M-V's_barrier": 22, "by_ωB97M-V_it_runs": "from the separate reactants to saddle 1", "its_parts_by_ωB97M-V_kJ_per_mol": {"energy_in_a_vacuum": -27.3, "the_continuum": 19.4, "zero_point_energy": 15.8, "thermal_enthalpy": -7.2, "minus_T_times_entropy": 67.5}, "the_same_rise_by_the_structures'_B3LYP-D4_kJ_per_mol": 77.1}, "rates": [{"celsius": 25, "barrier_by_ωB97M-V_kJ_per_mol": 68.2, "log10_of_the_rate_per_second_with_1_mol_per_L_of_etchant": {"ωB97M-V": 0.8, "PBE0-D3(BJ)": 0.8, "r²SCAN-D4": 1.7, "LC-ωPBE-D3(BJ)": -0.9, "CCSD(T)": 0.2, "ωB97M-V in C-PCM": 0.0}, "log10_of_the_dilute_rate_constant_from_the_separate_reactants_by_ωB97M-V_L_per_mol_s": 0.8}, {"celsius": 80, "barrier_by_ωB97M-V_kJ_per_mol": 80.3, "log10_of_the_rate_per_second_with_1_mol_per_L_of_etchant": {"ωB97M-V": 1.0, "PBE0-D3(BJ)": 1.1, "r²SCAN-D4": 1.9, "LC-ωPBE-D3(BJ)": -0.4, "CCSD(T)": 0.4, "ωB97M-V in C-PCM": 0.3}}], "other_minima": [{"point": "intermediate 2", "what": "an adduct", "molecules": "BSiH₁₁N₄O + OH⁻ + 2 H₂O", "free_energy_at_25_C_kJ_per_mol": {"ωB97M-V": 6.2, "PBE0-D3(BJ)": 9.1, "r²SCAN-D4": -0.7, "LC-ωPBE-D3(BJ)": 11.5, "CCSD(T)": 7.4, "ωB97M-V in C-PCM": 12.7}, "energy_without_thermal_terms_by_ωB97M-V_kJ_per_mol": -69.5, "centre": "Si3", "centre's_charge": 1.72, "centre's_neighbours": [{"atoms": "Si3–N2", "group": "NH(B), which leaves", "length_ang": 1.831, "bond_order": 0.58, "charge": -0.91, "hydrogen_bonds_accepted": 0}, {"atoms": "Si3–N4", "group": "NH₃", "length_ang": 2.165, "bond_order": 0.32, "charge": -0.77, "hydrogen_bonds_accepted": 0, "angle_from_the_leaving_atom": 180}, {"atoms": "Si3–N5", "group": "NH₂", "length_ang": 1.733, "bond_order": 0.8, "charge": -1.04, "hydrogen_bonds_accepted": 0, "angle_from_the_leaving_atom": 96}, {"atoms": "Si3–N6", "group": "NH₂", "length_ang": 1.76, "bond_order": 0.72, "charge": -1.01, "hydrogen_bonds_accepted": 1, "angle_from_the_leaving_atom": 97}, {"atoms": "Si3–O8", "group": "OH", "length_ang": 1.667, "bond_order": 0.73, "charge": -0.97, "hydrogen_bonds_accepted": 0, "angle_from_the_leaving_atom": 93}], "imaginary_modes_counted_as_real_per_cm": ["27i"]}], "net_reaction": {"about": "That bond's reaction with the neutral reagent, between separate molecules in the continuum with no explicit water, each at 1 mol/L but for water, which is pure. Against eight measured equilibria, ωB97M-V's net reactions are 28 kJ/mol (109%) too favourable for the four in which HF replaces a borate's OH, and 6 (47%) off on average for the rest.", "smiles": "BN[Si](N)(N)N + O >> BN + N[Si](N)(N)O", "free_energy_at_25_C_kJ_per_mol": {"ωB97M-V": -57.4, "PBE0-D3(BJ)": -55.0, "r²SCAN-D4": -60.0, "LC-ωPBE-D3(BJ)": -55.7, "CCSD(T)": -55.4, "ωB97M-V in C-PCM": -61.0}, "energy_without_thermal_terms_by_ωB97M-V_kJ_per_mol": -46.2}, "other_saddles_or_held_points": {"about": "These are the structures' own B3LYP-D4 energies, with no thermal terms, above the reactants' complex. None is on the paths above.", "list": [{"between": ["intermediate 2", "a side reaction's product"], "is_a_saddle": true, "energy_kJ_per_mol": 0.5, "changing_bonds_ang": ["Si–N 2.26", "O–H 1.15", "O–H 1.28"]}, {"between": ["intermediate 2", "intermediate 1"], "is_a_saddle": true, "energy_kJ_per_mol": 22.6, "changing_bonds_ang": ["N–H 1.25", "O–H 1.27"]}, {"between": ["the products' complex", "a side reaction's product"], "is_a_saddle": true, "energy_kJ_per_mol": 74.0, "changing_bonds_ang": ["N–Si 2.75", "Si–N 1.92"]}]}, "starts_in_the_search": 7525, "series": ["Si(NH₂)₃ bound to N, in which what changes is the group that leaves", "Si(NH₂)₃–NHBH₂ with each etchant"], "structures_ang": {"the separate cluster": ["B -1.792 -0.699 -1.398", "N -0.487 -0.235 -1.204", "Si 0.379 0.171 0.274", "N 2.017 0.175 -0.251", "N -0.221 -0.926 1.448", "N 0.152 1.717 0.974", "H -2.210 -0.870 -2.523", "H -2.507 -0.931 -0.450", "H 0.040 -0.042 -2.057", "H 2.358 -0.573 -0.852", "H 2.746 0.465 0.398", "H -0.386 -1.901 1.210", "H 0.069 -0.834 2.419", "H 0.546 2.546 0.536", "H -0.705 1.938 1.475"], "the reactants' complex": ["B 0.305 -2.305 -1.124", "N 0.257 -1.323 -0.130", "Si -1.102 -0.738 0.798", "N -0.334 0.104 2.104", "N -2.115 -2.091 1.051", "N -2.076 0.458 0.027", "O 0.689 2.621 1.037", "O -0.625 1.294 -2.408", "O 2.990 0.059 -0.033", "O 1.709 1.895 -1.314", "H -0.686 -2.931 -1.425", "H 1.351 -2.530 -1.692", "H 1.144 -0.828 0.029", "H 0.451 -0.360 2.560", "H -0.944 0.495 2.823", "H -1.726 -3.002 1.282", "H -3.039 -1.972 1.461", "H -2.992 0.201 -0.335", "H -2.091 1.406 0.399", "H 1.083 2.384 0.142", "H 0.277 1.541 -2.033", "H -1.129 0.978 -1.626", "H 3.447 -0.499 -0.678", "H 2.540 0.796 -0.585", "H 0.372 1.762 1.401", "H 2.245 2.584 -1.731"], "saddle 1": ["B 0.150 2.999 -1.523", "N 0.150 1.619 -1.698", "Si -0.562 0.273 -0.727", "N -2.130 0.202 -1.461", "N -0.420 1.011 0.850", "N 0.622 -0.959 -1.112", "O 2.200 0.869 1.878", "O 2.189 -1.818 1.100", "O -1.406 -1.477 0.466", "O -0.063 -2.294 2.387", "H -0.331 3.500 -0.528", "H 0.633 3.726 -2.367", "H 0.562 1.308 -2.579", "H -2.689 -0.646 -1.420", "H -2.256 0.680 -2.350", "H -0.532 2.025 0.833", "H -1.010 0.632 1.587", "H 0.248 -1.901 -1.220", "H 1.215 -0.753 -1.915", "H 1.276 0.967 1.520", "H 2.377 -0.082 1.696", "H 1.754 -1.483 0.273", "H -0.828 -1.844 1.311", "H -2.275 -1.254 0.830", "H 1.383 -2.069 1.656", "H -0.256 -3.233 2.515"], "intermediate 1": ["B -0.897 1.652 -2.722", "N -0.344 1.139 -1.563", "Si -0.931 0.089 -0.095", "N -2.600 0.190 -0.577", "N -0.203 1.270 1.023", "N 0.127 -1.238 -0.675", "O 2.368 0.604 1.797", "O 2.836 -0.918 -0.488", "O -1.364 -0.886 1.389", "O 0.778 -1.482 2.954", "H -2.074 1.493 -2.993", "H -0.218 2.282 -3.516", "H 0.654 1.337 -1.475", "H -3.324 -0.362 -0.130", "H -2.875 0.521 -1.496", "H -0.177 2.228 0.676", "H -0.613 1.277 1.956", "H -0.047 -2.152 -0.258", "H 0.118 -1.347 -1.690", "H 1.456 0.893 1.486", "H 2.699 0.077 1.036", "H 1.830 -1.045 -0.535", "H 1.430 -0.812 2.658", "H -1.804 -1.718 1.167", "H 3.192 -1.803 -0.317", "H -0.017 -1.291 2.387"], "saddle 2": ["B -0.902 0.871 2.934", "N -1.379 0.396 1.729", "Si -0.193 -1.180 0.060", "N 1.142 -0.120 0.457", "N 0.631 -2.260 -1.070", "N -1.462 -0.629 -0.961", "O -0.670 -2.210 1.294", "O 1.519 -0.601 -3.177", "O -1.021 2.673 0.019", "O 1.229 1.755 -1.530", "H -1.612 1.221 3.874", "H 0.312 0.972 3.114", "H 1.452 -2.737 -0.693", "H 2.057 -0.575 0.442", "H 1.044 0.382 1.340", "H 0.035 -2.979 -1.483", "H -0.278 2.465 -0.583", "H -1.288 -0.628 -1.964", "H -2.012 0.179 -0.689", "H -1.084 -1.664 1.987", "H 1.223 -1.221 -2.452", "H 1.462 0.281 -2.757", "H -1.086 1.877 0.609", "H -2.403 0.347 1.695", "H 1.259 1.083 -0.773", "H 2.024 2.299 -1.422"], "the products' complex": ["B 1.942 2.567 0.394", "N 1.723 1.472 1.213", "Si -1.378 -0.465 0.068", "N -2.264 -0.378 1.558", "N -1.348 0.982 -0.932", "N -2.325 -1.536 -0.908", "O 0.144 -0.837 0.420", "O 0.846 -1.708 2.781", "O 0.230 0.259 -3.164", "O 1.889 -1.246 -1.448", "H 2.622 3.492 0.782", "H 1.449 2.592 -0.712", "H 2.115 1.404 2.149", "H -1.798 0.019 2.371", "H -3.236 -0.075 1.537", "H -0.783 1.752 -0.573", "H -2.258 1.357 -1.200", "H -2.598 -2.436 -0.519", "H -2.085 -1.643 -1.892", "H 1.156 0.655 0.941", "H 1.809 -1.788 2.735", "H 0.570 -1.380 1.864", "H 0.883 -0.300 -2.689", "H -0.378 0.550 -2.431", "H 1.879 -2.195 -1.636", "H 1.199 -1.113 -0.708"], "intermediate 2": ["B -2.307 1.413 2.513", "N -1.242 0.636 2.083", "Si -0.740 0.134 0.396", "N -0.143 -0.477 -1.593", "N -2.171 -0.782 0.054", "N -0.462 1.756 -0.229", "O 2.760 -0.813 -0.586", "O 0.619 -0.667 0.938", "O 1.952 -3.112 -1.523", "O 2.398 1.853 -0.617", "H -2.484 1.636 3.696", "H -3.085 1.888 1.707", "H -0.629 0.279 2.815", "H -0.777 -0.157 -2.330", "H 0.789 -0.127 -1.826", "H -2.442 -1.101 -0.870", "H -2.967 -0.723 0.681", "H -0.677 1.945 -1.207", "H -0.834 2.514 0.339", "H 2.278 -2.221 -1.152", "H 1.429 -0.747 0.341", "H 3.526 -0.993 -0.022", "H 1.428 1.899 -0.431", "H -0.087 -1.495 -1.667", "H 2.587 0.869 -0.618", "H 1.282 -3.409 -0.891"]}, "run_times": ["search by a learned potential (OrbMol-v2) plus a model of solvation (26 atoms): 828 s on 32 vCPUs (AMD EPYC).", "convergence of saddles, with the descents to their ends, by B3LYP-D4 in C-PCM water, in PySCF, 5 runs (26 atoms): 444 to 933 s each on 8 vCPUs (AMD EPYC).", "relaxation of the lowest candidates by B3LYP-D4 in C-PCM water, in PySCF, 4 runs (26 atoms): 311 to 382 s each on 8 vCPUs (AMD EPYC).", "vibrations by B3LYP-D4 in C-PCM water, in PySCF, 6 runs (26 atoms): 536 to 1,075 s each on 16 vCPUs (AMD EPYC).", "search by a learned potential (OrbMol-v2) plus a model of solvation, 3 runs (11 to 15 atoms): 99 to 298 s each on 16 vCPUs (AMD EPYC).", "relaxation of the lowest candidates by B3LYP-D4 in C-PCM water, in PySCF, 5 runs (3 to 15 atoms): 17 to 173 s each on 4 vCPUs (AMD EPYC).", "vibrations by B3LYP-D4 in C-PCM water, in PySCF, 5 runs (3 to 15 atoms): 7 to 346 s each on 4 vCPUs (AMD EPYC).", "search by a learned potential (OrbMol-v2) plus a model of solvation, 2 runs (3 to 6 atoms): 10 to 15 s each on 4 vCPUs (AMD EPYC, Intel Xeon).", "def2-TZVPD single points in PySCF, in four functionals in SMD water, and in ωB97M-V also in C-PCM and a vacuum, 11 runs (3 to 26 atoms): 18 to 835 s each on 4 vCPUs (AMD EPYC, Intel Xeon)."]}